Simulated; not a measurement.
{"formula": "Y2Pd3AgGa4", "space_group": "P-4m2", "property": "relaxed structure and formation energy", "method": {"name": "r²SCAN", "program": "dft", "known_error": "On alloys and other crystals with few anions or none in our tests, it missed measured formation enthalpies by 0.05 eV per atom and volumes by 1.5% on average. Its competing phases and elements may have used any of our builds. Put on one zero, their energies agreed within 0.13 meV per atom in nine of ten, but about one magnetic run in fifty ended in another state."}, "notes": ["A learned potential took the relaxation's first steps, and DFT finished it. No distortion of lower symmetry was looked for, except any that an order of spins or orbitals brings, so the crystal may be unstable against one.", "The hull is built from a list of measured and predicted phases of these elements, in the same method. Most of those were relaxed by a learned potential and then loosely by DFT, which in a few left the potential's cell as it was.", "In our tests the cohesive energies of 22 transition metals missed by 0.4 eV per atom on average, and a compound carries its elements' errors in proportion.", "The states at the Fermi level are averaged over about 0.1 eV.", "A label such as Pd1 counts that element's sites, in the structure's order.", "The formation energy is relative to hcp Y (ferromagnetic in r²SCAN, unlike the real metal; the moments lower that metal by about 40 meV per Y atom), fcc Pd (ferromagnetic in r²SCAN, unlike the real metal; the moments lower that metal by about 10 meV per Pd atom), fcc Ag and α-Ga.", "Our list of phases has no other structure of this formula, so none was compared."], "structure": {"cell": {"a": 4.164, "c": 10.75}, "sites": [["Y", "2g", 0, 0.5, 0.2617], ["Pd", "1a", 0, 0, 0], ["Pd", "2g", 0, 0.5, 0.6343], ["Ag", "1b", 0.5, 0.5, 0], ["Ga", "1c", 0.5, 0.5, 0.5], ["Ga", "1d", 0, 0, 0.5], ["Ga", "2g", 0, 0.5, 0.8611]], "relaxed_in": "r²SCAN", "before_relaxation": {"source": "a calculated one from the Alexandria database", "space_group": "P-4m2", "cell": {"a": 4.163, "c": 10.998}, "sites": [["Y", "2g", 0, 0.5, 0.2614], ["Pd", "1a", 0, 0, 0], ["Pd", "2g", 0, 0.5, 0.6352], ["Ag", "1b", 0.5, 0.5, 0], ["Ga", "1c", 0.5, 0.5, 0.5], ["Ga", "1d", 0, 0, 0.5], ["Ga", "2g", 0, 0.5, 0.8592]]}}, "values": {"formation_energy_eV_per_atom": -0.719, "energy_above_hull_meV_per_atom": 50, "cohesive_energy_eV_per_atom": 4.2, "band_gap_eV": 0.0, "states_at_fermi_level_per_eV_per_atom": 0.53, "unenhanced_sommerfeld_coefficient_mJ_per_K2_per_mol_of_atoms": 1.24, "density_g_per_cm3": 7.87, "volume_Å3_per_atom": 18.64, "magnetic_order": "none", "dimensions_of_bonding": 3, "is_polar": false, "nearest_neighbours_Å": {"Pd–Ga": 2.44, "Ag–Ga": 2.56, "Y–Pd": 3.15}, "neighbours": {"Y": "6 Pd (4 at 3.15 and 2 at 3.50 Å), 8 Ga (4 at 3.23 and 4 at 3.30 Å) and 2 Ag at 3.50 Å", "Pd1": "4 Ga at 2.56 Å, 4 Ag at 2.94 Å and 4 Y at 3.50 Å [distorted cuboctahedron]", "Pd2": "5 Ga (1 at 2.44 and 4 at 2.53 Å) and 4 Y at 3.15 Å", "Ag": "4 Ga at 2.56 Å, 4 Pd at 2.94 Å and 4 Y at 3.50 Å [distorted cuboctahedron]", "Ga1 and Ga2": "4 Pd at 2.53 Å, 4 Ga at 2.94 Å and 4 Y at 3.30 Å [distorted cuboctahedron]", "Ga3": "3 Pd (1 at 2.44 and 2 at 2.56 Å), 2 Ag at 2.56 Å and 4 Y at 3.23 Å"}, "lowest_mixture_of_other_formulas": [{"formula": "YPdGa2", "space_group": "Cmcm", "share_of_atoms": 0.6, "formation_energy_eV_per_atom": -0.857, "structure_is_from": "the Materials Project"}, {"formula": "YPd3Ga2", "space_group": "P6_3/mmc", "share_of_atoms": 0.3, "formation_energy_eV_per_atom": -0.853, "structure_is_from": "Alexandria"}, {"formula": "Ag", "share_of_atoms": 0.1}], "energy_above_that_mixture_meV_per_atom": 50}, "notes_on_the_results": {"notes": ["No lower state came from starting with parallel or opposed spins."]}, "run_times": {"relaxation_and_ground_state": ["The learned potential PET-MAD, first guess at the structure, which DFT may not use (10 atoms): 14 s on 4 vCPUs (AMD EPYC).", "r²SCAN single point, 8 runs (10 atoms): from 12 s (216 k-points, light settings) to 32 s (196 k-points, spin-polarised, light settings) on 4 vCPUs (AMD EPYC), summing to 2.8 min.", "r²SCAN single point, 4 runs (20 atoms, spin-polarised, light settings): from 18 s (98 k-points) to 30 s (108 k-points) on 16 vCPUs (AMD EPYC), summing to 88 s.", "r²SCAN relaxation (10 atoms, 196 k-points, 6 steps): 33 s on 4 vCPUs (AMD EPYC).", "r²SCAN relaxation (10 atoms, 486 k-points, 5 steps): 18 s on 16 vCPUs (AMD EPYC).", "r²SCAN single point with band energies (10 atoms, 256 k-points, bands at 126 k-points): 14 s on 16 vCPUs (AMD EPYC).", "Together these used 46 vCPU-minutes."]}}